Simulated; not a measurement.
{"formula": "NdCrTeO6", "space_group": "P-31c", "property": "magnetic ground state among collinear orders", "method": {"name": "r²SCAN+U (U = 1 eV on Cr)", "program": "our DFT code", "known_error": "On oxides and halides with a U in our tests, it told rightly whether a magnet has a net moment or is an antiferromagnet in 158 of 184, missed measured ordered moments by 0.3 μB on average, and gave an order to 10 of 11 that really have none. Its competing phases and elements may have used one too. Put on one zero, their energies agreed within 0.13 meV per atom in nine of ten, but about one magnetic run in fifty ended in another state."}, "notes": ["The moments are spins alone, and a site's is that within a sphere whose radius is about 0.4 of its atom's shortest bond.", "The values with spin–orbit coupling rest on a further run, with no atom moved and the spins started along c. All the others leave it out. That run, and the one without it on the same k-points, are VASP's in r²SCAN+U, since our DFT code can't add it with our PAW files that hold 4f electrons in the core. VASP's hold them there too.", "Nd is calculated as trivalent, with its 4f electrons held in the core, so their moment and levels are left out. Its PAW file is pslibrary's, regenerated with an added f projector that was set by agreement with VASP.", "In our tests on oxides, the gap in r²SCAN with a U missed measured ones by 0.5 eV on average, and was about as often too wide as too narrow.", "The ground state's values with spin–orbit coupling are our DFT code's without it, plus the changes that VASP finds in r²SCAN+U, since our DFT code can't add it with our PAW files that hold 4f electrons in the core.", "The nearest spins form triangles, whose three spins can't all be opposed. So a non-collinear order, which this search leaves out, may be lower."], "caution": "Some of these results are doubtful; see the notes after them.", "values": {"magnetic_order_without_4f_moments": "antiferromagnetic", "kind_of_order_is_decided_in_this_method": true, "net_moment_without_4f_moments_μB_per_formula_unit": 0.0, "site_moments_without_4f_moments_μB": {"Cr": [2.43, -2.43]}, "with_spin_orbit": {"sizes_of_spin_moments_without_4f_moments_μB": {"Cr": 2.43}}, "without_it_on_the_same_k_points": {"sizes_of_spin_moments_without_4f_moments_μB": {"Cr": 2.43}}, "list_of_orders": [{"order": "the ground state's order (spins opposed in 2/3 of the Cr–Cr pairs at 5.16 Å and 1/3 at 5.90 Å)", "energy_meV_per_magnetic_atom": -4.8}, {"order": "spins opposed in 2/3 of the Cr–Cr pairs at 5.16 Å and half at 5.90 Å", "energy_meV_per_magnetic_atom": -4.8}, {"order": "spins opposed in 2/3 of the Cr–Cr pairs at 5.16 Å and 2/3 at 5.90 Å", "energy_meV_per_magnetic_atom": -4.7}, {"order": "parallel spins", "energy_meV_per_magnetic_atom": 0}]}, "structure": {"cell": {"a": 5.159, "c": 10.19}, "sites": [["Nd", "2b", 0, 0, 0], ["Cr", "2c", "1/3", "2/3", 0.25], ["Te", "2d", "2/3", "1/3", 0.25], ["O", "12i", 0.009, 0.373, 0.6443]], "relaxed_in": "r²SCAN+U (U = 1 eV on Cr)", "starting_structure": "a calculated one from the Materials Project"}, "ground_state": {"method": "r²SCAN+U", "program": "our DFT code", "energy_above_hull_meV_per_atom": 0}, "notes_on_the_results": {"notes": ["By their coarse meshes of k-points, the list's energies can be several meV off.", "Spins are opposed in 2/3 of the Cr–Cr pairs at 5.16 Å and in 1/3 at 5.90 Å. The spins form (100) layers 1.5 to 3.0 Å apart, two up and two down.", "This is the lowest state found from seven collinear starts. The list's distances and energies, per Cr, are from rougher runs with fewer k-points, on the structure relaxed from parallel spins. With the full k-points, and relaxed only where that promised a gain, this state lies 4.8 meV per Cr below parallel spins. Relaxing this order promised next to no gain, so its structure is the one to which the parallel start relaxed. The list leaves out further states, from +0.1 up."]}}